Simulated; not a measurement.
{"formula": "SrAu2Si2", "space_group": "P4/nmm", "property": "Bader charges", "method": {"name": "r²SCAN, with Bader's analysis of the density", "program": "our DFT code", "known_error": "In our tests on over 100 crystals, our DFT code's and VASP's mean charges of an element differed by 0.01 e in the median, and by about 0.3 e at most, in perchlorates, where our DFT code's match a calculation with all the electrons."}, "notes": ["Sites are numbered by element in the order of the structure's list, and are given only where an element's atoms differ by 0.05 e or more.", "A Bader charge is not an oxidation state: in a salt it's usually smaller, and in an alloy it also counts how the atoms share the space.", "Our own script averages the atoms' charges, and gives any maximum of the density on a bond between two like atoms of a non-metal or metalloid to those atoms.", "Electrons between the atoms, as in an electride, count as an atom's unless the density has a maximum there.", "The values leave out spin–orbit coupling."], "caution": "The crystal's structure or ground state is in some doubt; see the notes after the results.", "values": {"mean_charges_e": {"Sr": 1.42, "Au": -1.09, "Si": 0.38}, "charges_of_unlike_sites_e": {"Au1": -0.86, "Au2": -1.31, "Si1": 0.41, "Si2": 0.34}, "mean_basin_volumes_Å3": {"Sr": 17.8, "Au": 24.7, "Si": 16.3}}, "structure": {"origin_choice": 2, "cell": {"a": 4.394, "c": 10.329}, "sites": [["Sr", "2c", 0.25, 0.25, 0.2506], ["Au", "2a", 0.75, 0.25, 0], ["Au", "2c", 0.25, 0.25, 0.6254], ["Si", "2b", 0.75, 0.25, 0.5], ["Si", "2c", 0.25, 0.25, 0.8684]], "relaxed_in": "r²SCAN", "starting_structure": "a calculated one from the Alexandria database"}, "ground_state": {"method": "r²SCAN", "program": "our DFT code", "energy_above_hull_meV_per_atom": 36, "magnetic_order": "none"}, "notes_on_the_results": {"notes": ["The remaining notes are on the crystal's structure and ground state.", "Another structure of this formula, a measured one (COD 7209413) in space group I4/mmm, lies 29 meV per atom below the crystal."]}, "run_times": {"this_property": ["Our DFT code, r²SCAN single point with Bader charges (10 atoms, 432 k-points): 13 s on 4 vCPUs (AMD EPYC)."]}}